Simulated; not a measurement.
{"formula": "Er8CoGa3", "space_group": "P6_3mc", "property": "orbital make-up of the electronic states", "method": {"name": "r²SCAN, with Löwdin's projections of the states", "program": "our DFT code", "known_error": "In our tests on 61 crystals, our DFT code and VASP agreed within 0.05 eV on a centre and 1 point on a share nine times in ten, but another choice of orbitals often changes a share by 10 to 60% of itself, and typically moves a centre by 0.1 eV, or by 0.3 for an early metal's d and 0.7 for a metal's p."}, "notes": ["Our DFT code projects the states on free atoms' orbitals, made orthogonal by Löwdin's method, and our own script averages over energy, so counts and shares are approximate.", "A shell's centre is the mean energy of the middle 80% of its filled states, over all its element's atoms, and its marks are the means around their 10% and 90% points. Its count includes its share of the bonds, so a formally empty shell has one too.", "Energies are from the Fermi level, and states are counted down to −12 eV, or −17 for Er 5d, Ga 4s and Ga 4p. A shell may have gaps between its marks, so its centre is a mean and needn't be a level. Weight in a distant band can pull a mark far out, and the centre too.", "Densities of states are of both spins, and are converged to about 5%, except beside narrow peaks and in dips. Those at the Fermi level are averaged over about 0.1 eV, so beside a steep edge they take in its tail.", "The rest of the states lies in shells that aren't named, such as most elements' outer s, or in no orbital, as between the atoms. Most metals' empty p shells aren't projected on, so their neighbours' counts and shares take in part of that weight.", "The d shell of Er is wide enough to take in part of the neighbours' states, so its weight in the filled states and at the Fermi level can be too high.", "The remaining notes are on the crystal's structure and ground state.", "Er is calculated as trivalent, with its 4f electrons held in the core, so their moment and levels are left out. Its PAW file is pslibrary's, regenerated with an added f projector that was set by agreement with VASP."], "caution": "The crystal's structure or ground state is in some doubt; see the notes after the results.", "values": {"filled_shells": {"Er 5d": {"electrons_per_atom": 2.1, "centre_eV": -1.73, "lower_mark_eV": -4.5, "upper_mark_eV": -0.4}, "Co 3d": {"electrons_per_atom": 7.9, "centre_eV": -1.68, "lower_mark_eV": -2.2, "upper_mark_eV": -1.1}, "Ga 4s": {"electrons_per_atom": 1.2, "centre_eV": -6.51, "lower_mark_eV": -7.3, "upper_mark_eV": -4.5}, "Ga 4p": {"electrons_per_atom": 2.6, "centre_eV": -1.92, "lower_mark_eV": -3.6, "upper_mark_eV": -0.7}}, "states_at_the_fermi_level_per_eV_per_atom": 0.049, "mean_states_per_eV_per_atom_in_ranges_from_the_fermi_level": {"−1.5 to 0 eV": 0.78, "−0.3 to 0 eV": 0.25, "0 to 0.3 eV": 0.3, "0 to 1.5 eV": 0.91}, "shares_at_the_fermi_level_percent": {"Er 5d": 67, "Ga 4p": 12, "Co 3d": 7, "Ga 4s": 1, "the rest": 13}, "states_at_the_fermi_level_per_eV_per_atom_of_its_element": {"Er 5d": 0.049, "Co 3d": 0.038, "Ga 4s": 0.002, "Ga 4p": 0.024}}, "structure": {"cell": {"a": 9.839, "c": 6.839}, "sites": [["Er", "2a", 0, 0, 0], ["Er", "2b", "1/3", "2/3", 0.0975], ["Er", "6c", 0.1731, 0.8269, 0.7786], ["Er", "6c", 0.4634, 0.5366, 0.4781], ["Co", "2b", "1/3", "2/3", 0.7118], ["Ga", "6c", 0.1637, 0.8363, 0.2279]], "relaxed_in": "r²SCAN", "starting_structure": "a calculated one from the Materials Project"}, "ground_state": {"method": "r²SCAN", "program": "our DFT code", "energy_above_hull_meV_per_atom": 0, "magnetic_order_without_4f_moments": "none"}, "notes_on_the_results": {"notes": ["Within 1.5 eV of the Fermi level the density of states, per eV and atom and averaged over about 0.1 eV, is highest (1.56) at the lower end of that range. Within 1.5 eV of the Fermi level it is lowest (0.049) at the Fermi level.", "The remaining notes are on the crystal's structure and ground state.", "The ground state's bands, in r²SCAN, touch or overlap only slightly, and that functional can close a real gap."]}, "run_times": {"this_property": ["Our DFT code, r²SCAN single point with density of states (24 atoms, 80 k-points, 640-point k-mesh for the density of states): 2.6 min on 16 vCPUs (AMD EPYC)."]}}